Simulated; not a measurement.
{"formula": "SrNi5In", "space_group": "R-3m", "property": "relaxed structure and formation energy", "method": {"name": "r²SCAN", "program": "dft", "known_error": "On magnetic metals in our tests, it missed measured formation enthalpies by 0.08 eV per atom and volumes by 2% on average. Its competing phases and elements may have used any of our builds. Put on one zero, their energies agreed within 0.13 meV per atom in nine of ten, but about one magnetic run in fifty ended in another state."}, "notes": ["A learned potential took the relaxation's first steps, and DFT finished it. No distortion of lower symmetry was looked for, except any that an order of spins or orbitals brings, so the crystal may be unstable against one.", "The hull is built from a list of measured and predicted phases of these elements, in the same method. Most of those were relaxed by a learned potential and then loosely by DFT, which in a few left the potential's cell as it was.", "In our tests the cohesive energies of 22 transition metals missed by 0.4 eV per atom on average, and a compound carries its elements' errors in proportion.", "The states at the Fermi level are averaged over about 0.1 eV.", "A label such as Sr1 counts that element's sites, in the structure's order.", "The formation energy is relative to fcc Sr (ferromagnetic in r²SCAN, unlike the real metal; the moments lower that metal by about 8 meV per Sr atom), ferromagnetic fcc Ni and tetragonal In.", "Our list of phases has no other structure of this formula, so none was compared.", "r²SCAN can give a metal moments that are too large, or that the real one lacks, and can choose the wrong order."], "caution": "Some of these results are doubtful; see the notes after them.", "structure": {"cell": {"a": 4.926, "c": 29.732}, "sites": [["Sr", "3a", 0, 0, 0], ["Sr", "3b", 0, 0, 0.5], ["Ni", "6c", 0, 0, 0.1657], ["Ni", "6c", 0, 0, 0.2989], ["Ni", "18h", 0.1662, 0.8338, 0.9004], ["In", "6c", 0, 0, 0.3894]], "relaxed_in": "r²SCAN", "before_relaxation": {"source": "a calculated one, made by putting other elements into a structure from the Materials Project or the Crystallography Open Database and relaxing it with the learned potential PET-OMat", "space_group": "R-3m", "cell": {"a": 4.964, "c": 29.925}, "sites": [["Sr", "3a", 0, 0, 0], ["Sr", "3b", 0, 0, 0.5], ["Ni", "6c", 0, 0, 0.166], ["Ni", "6c", 0, 0, 0.2997], ["Ni", "18h", 0.166, 0.834, 0.9007], ["In", "6c", 0, 0, 0.3895]]}}, "values": {"formation_energy_eV_per_atom": -0.07, "energy_above_hull_meV_per_atom": 92, "cohesive_energy_eV_per_atom": 3.99, "band_gap_eV": 0.0, "states_at_fermi_level_per_eV_per_atom": 0.57, "unenhanced_sommerfeld_coefficient_mJ_per_K2_per_mol_of_atoms": 1.35, "density_g_per_cm3": 7.91, "volume_Å3_per_atom": 14.88, "magnetic_order": "antiferromagnetic", "kind_of_order_is_decided_in_this_method": false, "net_moment_μB_per_formula_unit": 0.0, "dimensions_of_bonding": 3, "is_polar": false, "nearest_neighbours_Å": {"Ni–Ni": 2.4, "Ni–In": 2.69, "Sr–Ni": 2.84}, "neighbours": {"Sr1": "12 Ni (6 at 3.02 and 6 at 3.28 Å) and 6 In at 3.30 Å", "Sr2": "18 Ni (6 at 2.84 and 12 at 3.17 Å) and 2 In at 3.29 Å", "Ni1": "9 Ni (3 at 2.42, 3 at 2.48 and 3 at 2.84 Å) and 3 Sr at 2.84 Å", "Ni2": "3 Ni at 2.40 Å, 4 In (1 at 2.69 and 3 at 2.92 Å) and 3 Sr at 3.02 Å", "Ni3": "7 Ni at 2.40 to 2.48 Å, 2 In at 2.78 Å and 3 Sr (2 at 3.17 and 1 at 3.28 Å) [icosahedron]", "In": "10 Ni (1 at 2.69, 6 at 2.78 and 3 at 2.92 Å) and 4 Sr (1 at 3.29 and 3 at 3.30 Å)"}, "lowest_mixture_of_other_formulas": [{"formula": "Ni", "share_of_atoms": 0.714}, {"formula": "SrIn", "space_group": "Fdd2", "share_of_atoms": 0.286, "formation_energy_eV_per_atom": -0.564, "structure_is_from": "the Materials Project"}], "energy_above_that_mixture_meV_per_atom": 92}, "notes_on_the_results": {"notes": ["The magnetic order is undecided, since the lowest states are too close to rank with confidence."]}, "run_times": {"relaxation_and_ground_state": ["The learned potential PET-OMat, first guess at the structure, which DFT may not use (14 atoms): 10 s on 4 vCPUs (AMD EPYC).", "r²SCAN single point, 9 runs (14 atoms): from 12 s (49 k-points, spin-polarised) to 48 s (196 k-points, spin-polarised, light settings) on 4 vCPUs (AMD EPYC), summing to 4.5 min.", "r²SCAN single point, 26 runs (spin-polarised): from 12 s (28 atoms, 98 k-points, light settings) to 55 s (28 atoms, 100 k-points, light settings) on 16 vCPUs, summing to 13 min.", "r²SCAN relaxation, 2 runs (spin-polarised): 21 s (14 atoms, 242 k-points, 5 steps) and 60 s (28 atoms, 200 k-points, 4 steps) on 16 vCPUs (AMD EPYC).", "r²SCAN single point, 4 runs (14 atoms, 196 k-points, spin-polarised, light settings): 55 s to 2.0 min each on 16 vCPUs (AMD EPYC), summing to 6.4 min.", "r²SCAN single point with band energies (28 atoms, 200 k-points, bands at 88 k-points, spin-polarised): 94 s on 16 vCPUs (Intel Xeon).", "Together these used 6.2 vCPU-hours."]}}